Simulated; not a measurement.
{"formula": "Sr2MgAg3Sb4", "space_group": "P-4m2", "property": "orbital make-up of the electronic states", "method": {"name": "r²SCAN+rVV10, with Löwdin's projections of the states", "program": "our DFT code", "known_error": "In our tests on 61 crystals, our DFT code and VASP agreed within 0.05 eV on a centre and 1 point on a share nine times in ten, but another choice of orbitals often changes a share by 10 to 60% of itself, and typically moves a centre by 0.1 eV, or by 0.3 for an early metal's d and 0.7 for a metal's p."}, "notes": ["Our DFT code projects the states on free atoms' orbitals, made orthogonal by Löwdin's method, and our own script averages over energy, so counts and shares are approximate.", "A shell's centre is the mean energy of the middle 80% of its filled states, over all its element's atoms, and its marks are the means around their 10% and 90% points. Its count includes its share of the bonds, so a formally empty shell has one too.", "Energies are from the Fermi level, and states are counted down to −12 eV, or −17 for Sb 5s and Sb 5p. A shell may have gaps between its marks, so its centre is a mean and needn't be a level. Weight in a distant band can pull a mark far out, and the centre too.", "Densities of states are of both spins, and are converged to about 5%, except beside narrow peaks and in dips. Those at the Fermi level are averaged over about 0.1 eV, so beside a steep edge they take in its tail.", "The rest of the states lies in shells that aren't named, such as most elements' outer s, or in no orbital, as between the atoms. Most metals' empty p shells aren't projected on, so their neighbours' counts and shares take in part of that weight.", "The empty d shell of Sr is projected on for the shares, and not for the counts.", "The d shell of Sr is wide enough to take in part of the neighbours' states, so its weight at the Fermi level can be too high.", "These states are calculated without spin–orbit coupling, which would split Sb 5p."], "structure": {"cell": {"a": 4.729, "c": 11.802}, "sites": [["Sr", "2g", 0, 0.5, 0.2629], ["Mg", "1a", 0, 0, 0], ["Ag", "1b", 0.5, 0.5, 0], ["Ag", "2g", 0, 0.5, 0.6342], ["Sb", "1c", 0.5, 0.5, 0.5], ["Sb", "1d", 0, 0, 0.5], ["Sb", "2g", 0, 0.5, 0.8613]], "relaxed_in": "r²SCAN+rVV10", "starting_structure": "a calculated one from the Alexandria database"}, "values": {"filled_shells": {"Ag 4d": {"electrons_per_atom": 9.8, "centre_eV": -5.47, "lower_mark_eV": -6.1, "upper_mark_eV": -4.1}, "Sb 5s": {"electrons_per_atom": 1.8, "centre_eV": -9.74, "lower_mark_eV": -11.2, "upper_mark_eV": -4.4}, "Sb 5p": {"electrons_per_atom": 4.3, "centre_eV": -3.14, "lower_mark_eV": -6.0, "upper_mark_eV": -1.0}}, "states_at_the_fermi_level_per_eV_per_atom": 0.11, "mean_states_per_eV_per_atom_in_ranges_from_the_fermi_level": {"−1.5 to 0 eV": 0.27, "−0.3 to 0 eV": 0.13, "0 to 0.3 eV": 0.097, "0 to 1.5 eV": 0.31}, "shares_at_the_fermi_level_percent": {"Sb 5p": 63, "Sr 4d": 14, "Sb 5s": 8, "Ag 4d": 7, "the rest": 7}, "states_at_the_fermi_level_per_eV_per_atom_of_its_element": {"Sr 4d": 0.081, "Ag 4d": 0.028, "Sb 5s": 0.022, "Sb 5p": 0.18}}, "ground_state": {"method": "r²SCAN+rVV10", "program": "our DFT code", "energy_above_hull_meV_per_atom": 51, "magnetic_order": "none"}, "notes_on_the_results": {"notes": ["Within 1.5 eV of the Fermi level the density of states, per eV and atom and averaged over about 0.1 eV, is highest (0.71) at the upper end of that range. Within 1.5 eV of the Fermi level it is lowest (0.094) at +0.20 eV."]}, "run_times": {"this_property": ["Our DFT code, r²SCAN+rVV10 single point with density of states, 2 runs (10 atoms, 192 k-points, 1,176-point k-mesh for the density of states): 38 to 40 s each on 16 vCPUs (AMD EPYC).", "Of these, the runs added for the analysis of the shells (methods run: r²SCAN+rVV10) used 11 vCPU-minutes.", "Of these, the runs added for the analysis of the Fermi level (methods run: r²SCAN+rVV10) used 10 vCPU-minutes.", "A calculation may also rest on runs that weren't added for it."]}}